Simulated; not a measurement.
{"fragment": "CH3CH(CH3)N", "formula": "C3H7N", "face": "NiSi(010)", "about": "Part of a network of reactions for the thermal atomic layer deposition of NiSi on itself. The slab was cut from the crystal at rev-vdW-DF2's lattice (a = 5.156, b = 3.364, c = 5.600 Å), and is 6.7 Å thick, with its lowest 40% of atoms held and Ni and Si outermost. In rev-vdW-DF2 its surface energy is 16% above that of the lowest face that was tried, (111), at chemical potentials midway between those of the film's equilibria with its two neighbouring solids. In rev-vdW-DF2's tests of this slab with Cl, CO and an adatom, a finer k-mesh than the energies' moved an energy of adsorption by up to 0.01 eV (0.9%), a wider cell (where the site was the same) by 0.05 eV (3.9%), and more held layers by 0.03 eV (2.3%), where the percentages are of those energies' mean size. Large adsorbates in the wide cell also shift the top atoms sideways, by up to 0.5 Å, which those tests don't cover. ", "method": "Plane-wave PAW DFT. rev-vdW-DF2 made the structures and vibrations, from starts that learned potentials proposed, and r²SCAN+rVV10, optB88-vdW and RPBE are single points on those structures. optB88-vdW is close kin to rev-vdW-DF2, so their agreement shows little, and RPBE has no dispersion, so it binds large fragments too weakly. A star marks what is adsorbed. Each fragment is alone in its cell on a clean face, where a film that grows is crowded and rough. Energies are electronic, with no zero-point energy unless they say so. The slab is Ni40Si40, with its lowest 32 atoms held, in a cell of 1.16 nm² by 25 Å, with a dipole correction. Its k-mesh is 2×2 shifted for structures and 3×3 shifted for energies, which are extrapolated from a Gaussian smearing of 0.2 eV. Each energy had a search for lower electronic states. rev-vdW-DF2's also tested for a magnet, and the other methods have spin only where it found one. Free molecules and solids were relaxed in rev-vdW-DF2 too, in cells and meshes of their own, and each method has one cutoff for them and the slab. Atoms count as bonded within 1.22 times the sum of their covalent radii plus 0.1 Å, and hollows of different stacking aren't told apart. Wavenumbers are with the slab held still, so by the reduced mass the stretch of a bond to one of its atoms is too low, by up to about half where that atom is much the lighter.", "search": "The learned potential PET-MAD relaxed 112 starts, which were made by docking it at random sites. It then tried 64 changes to the lowest. Another learned potential relaxed 144 more starts. DFT relaxed 5 of the proposed structures.", "known_errors": ["Against 9 binding energies of H, O and small molecules on Ru, Rh and Ir, derived from measurements, the mean absolute error was 0.33 eV (29% of the mean size) in rev-vdW-DF2, 0.49 (43%) in r²SCAN+rVV10, 0.33 (29%) in optB88-vdW and 0.29 (25%) in RPBE. In rev-vdW-DF2, all of them were too strong. RPBE's error is mostly that of NH₃ and two alkanes, which it binds too weakly or not at all. In rev-vdW-DF2, 7 differences between them of over 0.2 eV (0.61 on average) were 25% off, and 100% had the right sign. So rev-vdW-DF2 missed our pass mark (0.2 eV and 25%, with differences under 50% off and 85% right in sign). Trends between faces are barely tested. No measured case had a halogen, a precursor or a large ligand, or was on Mo or a compound.", "A random 75 early fragments were searched again, about three times as hard and from another seed. In rev-vdW-DF2 that found a state over 0.1 eV lower (3% of a mean formation energy) in 6 of them, by at most 0.8 eV. The larger ones among them had had about 50 to 65 starts on PET-MAD, where later ones have 112."], "first_starts_that_became_something_else_on_PET-MAD": {"CH3C(CH3)N* + H*": 11, "CH3CHNCH3*": 4}, "formation_energy_eV": {"reaction": "3 CH4(g) + NH3(g) → CH3CH(CH3)N* + 4 H2(g)", "rev-vdW-DF2": 0.91, "r²SCAN+rVV10": 1.05, "optB88-vdW": 0.8, "RPBE": 2.29, "range": "1.49 eV, 118% of their mean size (0.25 eV without RPBE)", "signs": "agree"}, "in_rev-vdW-DF2": {"bonded": "N to 1 Ni and 2 Si", "bonds_to_the_slab_Å": {"N11–Si(s)": [1.82, 1.84], "N11–Ni(s)": [2.28]}, "own_bonds_Å": {"C1–C5": 1.52, "C5–C7": 1.53, "C5–N11": 1.5}, "bader_charge_e": -1.36, "bader_charges_e": {"C1": 0.02, "C5": 0.33, "C7": 0.01, "N11": -1.71}, "work_function_eV": {"clean": 5.01, "with_it": 4.49}, "d_band_centre_of_the_bonded_atoms_when_clean_eV": -1.77, "largest_move_of_a_slab_atom_Å": 0.24, "wavenumbers_cm-1": "49 76 96 182 235 242 265 396 426 471 641 824 902 923 933 1096 1111 1150 1300 1315 1348 1366 1421 1427 1439 1444 2902 2925 2928 2989 2993 3007 3014", "poses_and_their_eV_above_it_on_the_structures_mesh": [["N to 1 Ni and 2 Si", 0.0], ["N to 2 Si", 0.0]], "structure_Å": "C1 0.00 0.00 3.05; H2 0.94 0.43 2.66; H3 0.07 -0.04 4.15; H4 -0.83 0.68 2.79; C5 -0.25 -1.39 2.48; H6 0.60 -2.04 2.76; C7 -1.53 -2.01 3.02; H8 -1.70 -3.02 2.60; H9 -2.41 -1.39 2.76; H10 -1.49 -2.10 4.12; N11 -0.26 -1.36 0.99; Si(s) 0.26 -2.79 -0.01; Si(s) -1.51 -0.43 0.00; Ni(s) 1.75 -1.09 -0.05"}, "run_times": ["a search for a fragment's poses with the learned potential PET-MAD (91 atoms): 595 s on 16 vCPUs (Intel Xeon).", "relaxations with a learned potential, and not DFT (91 atoms): 39 s on one shared H100.", "rev-vdW-DF2 relaxation of a slab, 6 runs (80 to 91 atoms): 40 to 633 s each on 16 vCPUs (AMD EPYC, Intel Xeon).", "rev-vdW-DF2 single point on a slab, with a search for lower electronic states, 4 runs (80 to 91 atoms): 38 to 545 s each on 16 vCPUs (AMD EPYC, Intel Xeon).", "r²SCAN+rVV10 single point on a slab, with a search for lower electronic states, 2 runs (80 to 91 atoms): 217 to 477 s each on 16 vCPUs (AMD EPYC, Intel Xeon).", "optB88-vdW single point on a slab, with a search for lower electronic states, 2 runs (80 to 91 atoms): 35 to 157 s each on 16 vCPUs (AMD EPYC, Intel Xeon).", "RPBE single point on a slab, with a search for lower electronic states, 2 runs (80 to 91 atoms): 28 to 137 s each on 16 vCPUs (AMD EPYC, Intel Xeon).", "rev-vdW-DF2 force constants of an adsorbate by finite differences in the DFT code, 2 runs (91 atoms): 603 to 966 s each on 16 vCPUs (AMD EPYC)."]}